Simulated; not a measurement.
{"formula": "Zr5Si2Sb", "space_group": "I4/mcm", "property": "Mössbauer parameters", "of": {"nucleus": "121Sb"}, "method": {"name": "r²SCAN", "program": "dft", "known_error": "In our tests its isomer shifts missed 16 measured ones by 0.5 mm/s on average, and its quadrupole couplings missed 83 measured ones of various elements, three of them Sb's, by 10% in the median."}, "notes": ["The parameters are for atoms at rest. Velocities are for the γ ray of 37.13 keV. The coupling is eQVzz, for the ground level's tabulated quadrupole moment Q of −543 mb (Stone, IAEA, INDC(NDS)-0833, 2021).", "The isomer shift is against InSb, from the density at the nucleus by a straight line that is fitted to the measured shifts of 16 sites. In our tests that line put InSb itself at +0.47 mm/s, and not at zero. How well it ranks similar crystals hasn't been tested.", "Spin–orbit coupling is left out, which can move the gradients at and beside Sb. In our tests it moved some heavy elements' by next to nothing, and Bi's in Bi₂Se₃ by over half."], "structure": {"cell": {"a": 7.069, "c": 12.949}, "sites": [["Zr", "4c", 0, 0, 0], ["Zr", "16l", 0.166, 0.666, 0.1403], ["Si", "8h", 0.3718, 0.8718, 0], ["Sb", "4a", 0, 0, 0.25]], "relaxed_in": "r²SCAN", "starting_structure": "a calculated one from the Alexandria database"}, "values": {"sites": {"Sb": {"isomer_shift_mm_per_s": 2.33, "quadrupole_coupling_mm_per_s": -3.07, "Vzz_1e21_V_per_m2": 7.0, "asymmetry": 0, "Vzz_axis": "along c (towards a neighbouring Zr)"}}}, "ground_state": {"method": "r²SCAN", "program": "dft", "energy_above_hull_meV_per_atom": 0, "magnetic_order": "none"}, "notes_on_the_results": {"notes": ["By Löwdin's projections, Sb's valence shell holds 1.45 s and 3.74 p electrons, of which the p orbital along the axis of Vzz holds 1.22 electrons, and the two across it 1.26 each on average. These counts move charge from anions to cations, so they compare only between sites with like neighbours, and to about 0.03 electron. In our tests an imbalance of under 0.2 electron followed the gradient poorly. In a few test crystals an s electron was worth about −19 mm/s of shift, and a p electron +1."]}, "run_times": {"this_property": ["r²SCAN single point with electric field gradients (16 atoms, 600 k-points): 11 s on 16 vCPUs (AMD EPYC).", "r²SCAN single point with electric field gradients (16 atoms, 288 k-points): 18 s on 4 vCPUs (AMD EPYC).", "r²SCAN single point (16 atoms, 288 k-points): 35 s on 4 vCPUs (AMD EPYC).", "Together these used 6.5 vCPU-minutes."]}}